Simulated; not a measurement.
{"formula": "In2UBr6", "space_group": "P2_1/c", "property": "orbital make-up of the electronic states", "method": {"name": "r²SCAN+U (U = 1 eV on uranium), with Löwdin's projections of the states", "program": "dft", "known_error": "We haven't tested it with a U on an f shell, and without a U another choice of orbitals often changes a share by 10 to 60% of itself, and typically moves a centre by 0.1 eV, or by 0.3 for an early metal's d and 0.7 for a metal's p."}, "notes": ["The DFT code projects the states on free atoms' orbitals, made orthogonal by Löwdin's method, and our own script averages over energy, so counts and shares are approximate.", "A shell's centre is the mean energy of the middle 80% of its filled states, over all its element's atoms, and its marks are the means around their 10% and 90% points. Its count includes its share of the bonds, so a formally empty shell has one too.", "Energies are from the valence-band top, and states are counted down to −12 eV, or −17 for In 5s, In 5p, U 6d and Br 4p. A shell may have gaps between its marks, so its centre is a mean and needn't be a level. Weight in a distant band can pull a mark far out, and the centre too.", "The U lowers the filled states of the shell that it acts on and raises the empty ones, so these figures depend on its size.", "In reality the 5f states of U are much changed by spin–orbit coupling and by correlation, which are left out, so their figures are only a rough guide.", "The shares of the highest filled and the lowest empty state are means over any states that are degenerate with them. Those within 0.3 eV can differ, since a flatter band nearby can outweigh that state.", "The rest of the states lies in shells that aren't named, such as most elements' outer s, or in no orbital, as between the atoms. Most metals' empty p shells aren't projected on, so their neighbours' counts and shares take in part of that weight.", "The d shell of U is wide enough to take in part of the neighbours' states, so its weight in the filled states can be too high.", "These states are calculated without spin–orbit coupling, which would split Br 4p and In 5p.", "The remaining notes are on the crystal's structure and ground state.", "The ground state's moments on uranium are the spins alone, without the orbital moments that spin–orbit coupling brings. The real moments on uranium, and their order, may be quite different, or they may vanish.", "In our tests on UO₂, CeO₂ and CeF₃, the gap in r²SCAN+U was about 1 to 3 eV too narrow (against the measured gaps in Chen and Kaltsoyannis, J. Phys. Chem. C 126, 11426, 2022; Lukens et al., Chemical Science, 2023; and Itoh et al., Journal of Luminescence, 2009).", "With spin–orbit coupling a gap in r²SCAN+U is usually too narrow, so it needn't be nearer the real one than the gap without.", "r²SCAN+U can choose the wrong magnetic order, or give one to a crystal that really has none."], "caution": "The crystal's structure or ground state is in some doubt; see the notes after the results.", "structure": {"cell": {"a": 7.555, "b": 8.494, "c": 12.632, "beta": 124.08}, "sites": [["In", "4e", 0.2881, 0.0991, 0.7662], ["U", "2a", 0, 0, 0], ["Br", "4e", 0.1415, 0.0309, 0.2558], ["Br", "4e", 0.2302, 0.7222, 0.057], ["Br", "4e", 0.357, 0.1672, 0.0427]], "relaxed_in": "r²SCAN+U (U = 1 eV on uranium)", "starting_structure": "a calculated one from the Open Quantum Materials Database"}, "values": {"filled_shells": {"In 5s": {"electrons_per_atom": 2.0, "centre_eV": -1.99, "lower_mark_eV": -4.1, "upper_mark_eV": -0.1}, "In 5p": {"electrons_per_atom": 0.8, "centre_eV": null, "lower_mark_eV": null, "upper_mark_eV": -1.3}, "U 6d": {"electrons_per_atom": 2.2, "centre_eV": null, "lower_mark_eV": null, "upper_mark_eV": -1.8}, "U 5f": {"electrons_per_atom": 2.8, "centre_eV": -0.8, "lower_mark_eV": -2.0, "upper_mark_eV": -0.1}, "Br 4p": {"electrons_per_atom": 5.3, "centre_eV": -2.07, "lower_mark_eV": -3.3, "upper_mark_eV": -1.0}}, "shares_within_0.3_eV_of_the_valence_band_top_percent": {"U 5f": 36, "Br 4p": 34, "In 5s": 27, "In 5p": 1, "U 6d": 1, "the rest": 1}, "shares_within_0.3_eV_of_the_conduction_band_bottom_percent": {"U 5f": 84, "Br 4p": 14, "the rest": 1}, "shares_of_the_highest_filled_state_percent": {"Br 4p": 39, "U 5f": 32, "In 5s": 27, "In 5p": 1, "the rest": 1}, "shares_of_the_lowest_empty_state_percent": {"U 5f": 85, "Br 4p": 12, "In 5p": 1, "the rest": 1}, "other_spins_edge_below_the_valence_band_top_eV": 0.04, "other_spins_edge_above_the_conduction_band_bottom_eV": 0.95, "top_and_bottom_have_opposite_spins": false}, "ground_state": {"method": "r²SCAN+U", "program": "dft", "energy_above_hull_meV_per_atom": 40, "magnetic_order": "ferromagnetic", "kind_of_order_is_decided_in_this_method": false}, "notes_on_the_results": {"notes": ["Part of In 5p lies far down, among the s bands, which pull its lower mark down to −14.2 eV, and can pull its centre too, which comes out at −3.92 eV, so neither is given as a value.", "Part of U 6d lies far down, among the s bands, which pull its lower mark down to −14.3 eV, and can pull its centre too, which comes out at −4.35 eV, so neither is given as a value.", "The remaining notes are on the crystal's structure and ground state.", "The magnetic order is undecided, since the lowest states are too close to rank with confidence. The spins lie 7.6 Å or more apart and hardly couple, so they would be paramagnetic at all but the lowest temperatures.", "The electrons with a U may settle in several states, and this is the lowest that a search found in this cell."]}, "run_times": {"this_property": ["r²SCAN+U single point with density of states (18 atoms, 36 k-points, 336-point k-mesh for the density of states, spin-polarised): 2.2 min on 16 vCPUs (AMD EPYC)."]}}